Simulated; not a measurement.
{"formula": "CaNi5", "space_group": "P6/mmm", "property": "electric field gradients and quadrupole couplings", "method": {"name": "r²SCAN", "program": "our DFT code", "known_error": "In our tests on 74 crystals, none a known magnet or with a U, 83 quadrupole couplings lay typically 10% from the measured ones, but small ones can be far off, and in four salts with nearly degenerate d orbitals Fe's Mössbauer splittings were mostly 1.6 to 3 times too large."}, "notes": ["The gradients are for atoms at rest. Vzz is the tensor's principal value of largest size. A coupling is the size of eQVzz/h, for the isotope's tabulated quadrupole moment Q (Stone, IAEA, INDC(NDS)-0833, 2021). A site's number counts its element's sites in the structure's order.", "The gradients are those of the magnetic state, whose order, uneven filling of the orbitals or slight distortion can give a site a gradient or an asymmetry that the structure's symmetry forbids. Where it makes a site's atoms differ, the largest is given. An NQR line leaves out the hyperfine field of that order, which would split it.", "The remaining notes are on the crystal's structure and ground state.", "r²SCAN can give a metal moments that are too large, or that the real one lacks, and can choose the wrong order."], "caution": "Some of these results are doubtful; see the notes after them.", "values": {"sites": {"Ca": {"Vzz_1e21_V_per_m2": 2.42, "asymmetry": 0.0, "Vzz_axis": "along c", "isotope": "43Ca", "quadrupole_coupling_size_MHz": 2.39, "highest_NQR_line_MHz": 0.511}, "Ni1": {"Vzz_1e21_V_per_m2": 0.87, "asymmetry": 0.0, "isotope": "61Ni", "quadrupole_coupling_size_MHz": 3.4, "highest_NQR_line_MHz": 1.7}, "Ni2": {"Vzz_1e21_V_per_m2": 0.86, "asymmetry": 0.59, "isotope": "61Ni", "quadrupole_coupling_size_MHz": 3.36, "highest_NQR_line_MHz": 1.77}}}, "structure": {"cell": {"a": 4.88, "c": 3.891}, "sites": [["Ca", "1a", 0, 0, 0], ["Ni", "2c", "1/3", "2/3", 0], ["Ni", "3g", 0.5, 0, 0.5]], "relaxed_in": "r²SCAN", "starting_structure": "a calculated one from the Materials Project"}, "ground_state": {"method": "r²SCAN", "program": "our DFT code", "energy_above_hull_meV_per_atom": 1, "magnetic_order": "ferromagnetic"}, "notes_on_the_results": {"notes": ["The gradient at Ni1 and Ni2 is less sure than the known error says. In our repeats of gradients over 0.3 × 10²¹ V/m² that passed our other checks, our DFT code's and VASP's sizes differed by over a quarter at 17 of 48 sites of Ni and 12 of 44 of Ir, against 4% of all others.", "At Ni1 and Ni2, a coarser mesh of k-points may change the gradient by up to a quarter, or by 0.04 × 10²¹ V/m² where it is small."]}, "run_times": {"this_property": ["Our DFT code, r²SCAN single point with electric field gradients (6 atoms, 6,069 k-points, spin-polarised): 39 s on 16 vCPUs (Intel Xeon).", "Our DFT code, r²SCAN single point with electric field gradients (6 atoms, 2,704 k-points, spin-polarised): 2.0 min on 4 vCPUs (Intel Xeon).", "Together these used 18 vCPU-minutes."]}}